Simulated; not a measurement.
{"material": "amorphous Ca₀.₈B₀.₂O₁.₁ on GaN", "family": "amorphous insulators on GaN and silicon carbide", "design": {"channel": "GaN", "host": "Ca", "guest": "B", "share": 0.2, "nitrogen": 0}, "what": "one periodic stack of amorphous Ca₀.₈B₀.₂O₁.₁ and GaN(0001), with two interfaces", "formula": "Ca48Ga120B12H18N120O75", "method": "Quenched from the melt with the learned potential PET-MAD, and partly relaxed in r²SCAN with the channel's inner planes held. The barriers use this stack's line-up, HSE06 edges for the channel, and dielectric-dependent PBE0 edges for the vibrating glass. The channel is two mirrored halves, whose backs are capped with hydrogen and face each other across a gap.", "check_against_measurements": {"summary": "Barriers for holes were compared with 18 photoemission values from three groups, mostly of simple oxides on GaN. A change of insulator within one group's values was 0.63 eV off, against 1.03 eV for predicting no change, but among the metal oxides alone it was hardly better than predicting no change. Barriers for electrons failed the same check (1.6 eV off, no better than no change), and oxynitrides, the interface's own dipole and the other properties are unchecked.", "properties": {"barrier for holes": {"bar": "missed, with an error in a change of 0.63 eV, where 0.5 was allowed and predicting no change gives 1.03", "least_change_taken_as_resolved": "0.65 eV"}}, "failed": {"barrier for electrons": "an error in a change of 1.63 eV, against a bar of 0.50 and 1.60 for predicting no change"}}, "known_limit": "Against 12 measured cases on GaN and SiC, ten of this method's conduction edges were within about 0.8 eV, as often high as low. MgO's was about 3 eV too low, and that of an oxide of Al and Ti 1.5 eV too high. So a change in the barrier for electrons between insulators was no better than predicting none.", "caveats": ["By our own rule, a cell is partly crystallised if its cations' strongest Bragg peak is over half a perfect crystal's. Glassy ones have 0.15 to 0.4 of it, and some lie between.", "The hybrid's gaps of these glasses can miss those of real films by about 2 eV either way. Silica's is 9.9 eV against a measured 8.9 (Afanas'ev and Stesmans, 2000), and MgO's barriers on GaN are 2.3 eV for holes and 0.1 for electrons, against a measured 1.2 and 2.8 (Supardan and colleagues, 2019)."], "quench_ps": 13.8, "partly_crystallised": false, "strongest_bragg_peak_of_the_cations": 0.259, "barriers_ev": {"electrons": 1.777, "holes": 0.538}, "r2scan_gap_at_one_k_point_ev": 1.708, "largest_force_left_ev_angstrom": 0.215, "structure_from_learned_potential": {"lattice_angstrom": [[9.567, 5.524, 0.0], [-9.567, 5.524, 0.0], [0.0, 0.0, 53.555]], "sites_fractional": [["Ga", 0.0062, 0.5061, 0.5234], ["Ga", 0.1674, 0.8298, 0.5217], ["Ga", 0.0038, 0.9968, 0.5258], ["Ga", 0.1657, 0.3255, 0.5268], ["Ga", 0.3272, 0.666, 0.5233], ["Ga", 0.3414, 0.1666, 0.5259], ["Ga", 0.4983, 0.4978, 0.5268], ["Ga", 0.6642, 0.8374, 0.5262], ["Ga", 0.5025, 0.999, 0.5164], ["Ga", 0.6684, 0.3319, 0.5252], ["Ga", 0.8315, 0.6646, 0.5167], ["Ga", 0.8369, 0.1661, 0.5262], ["N", 0.1668, 0.6665, 0.5094], ["N", 0.3341, 0.9984, 0.511], ["N", 0.1707, 0.1622, 0.5129], ["N", 0.3325, 0.4989, 0.5134], ["N", 0.4979, 0.8289, 0.5111], ["N", 0.5037, 0.3356, 0.5126], ["N", 0.6646, 0.669, 0.5134], ["N", 0.835, 0.9975, 0.5132], ["N", 0.6704, 0.1664, 0.5118], ["N", 0.8348, 0.4987, 0.5113], ["N", 0.0005, 0.8311, 0.5111], ["N", 0.0024, 0.3347, 0.5131], ["Ga", 0.1667, 0.6661, 0.4743], ["Ga", 0.3321, 0.0008, 0.4744], ["Ga", 0.1674, 0.1667, 0.4765], ["Ga", 0.3324, 0.4985, 0.4766], ["Ga", 0.4995, 0.8306, 0.4745], ["Ga", 0.5001, 0.3337, 0.4763], ["Ga", 0.6634, 0.6667, 0.4754], ["Ga", 0.8339, 0.9999, 0.4766], ["Ga", 0.6699, 0.169, 0.4749], ["Ga", 0.8339, 0.4979, 0.4746], ["Ga", 0.0015, 0.8354, 0.4745], ["Ga", 0.0012, 0.3333, 0.4764], ["N", 0.0, 0.5, 0.4635], ["N", 0.1667, 0.8333, 0.4635], ["N", 0.0, 0.0, 0.4635], ["N", 0.1667, 0.3333, 0.4635], ["N", 0.3333, 0.6667, 0.4635], ["N", 0.3333, 0.1667, 0.4635], ["N", 0.5, 0.5, 0.4635], ["N", 0.6667, 0.8333, 0.4635], ["N", 0.5, 0.0, 0.4635], ["N", 0.6667, 0.3333, 0.4635], ["N", 0.8333, 0.6667, 0.4635], ["N", 0.8333, 0.1667, 0.4635], ["Ga", 0.0, 0.5, 0.4269], ["Ga", 0.1667, 0.8333, 0.4269], ["Ga", 0.0, 0.0, 0.4269], ["Ga", 0.1667, 0.3333, 0.4269], ["Ga", 0.3333, 0.6667, 0.4269], ["Ga", 0.3333, 0.1667, 0.4269], ["Ga", 0.5, 0.5, 0.4269], ["Ga", 0.6667, 0.8333, 0.4269], ["Ga", 0.5, 0.0, 0.4269], ["Ga", 0.6667, 0.3333, 0.4269], ["Ga", 0.8333, 0.6667, 0.4269], ["Ga", 0.8333, 0.1667, 0.4269], ["N", 0.1667, 0.6667, 0.415], ["N", 0.3333, 1.0, 0.415], ["N", 0.1667, 0.1667, 0.415], ["N", 0.3333, 0.5, 0.415], ["N", 0.5, 0.8333, 0.415], ["N", 0.5, 0.3333, 0.415], ["N", 0.6667, 0.6667, 0.415], ["N", 0.8333, 1.0, 0.415], ["N", 0.6667, 0.1667, 0.415], ["N", 0.8333, 0.5, 0.415], ["N", 0.0, 0.8333, 0.415], ["N", 1.0, 0.3333, 0.415], ["Ga", 0.1667, 0.6667, 0.3784], ["Ga", 0.3333, 1.0, 0.3784], ["Ga", 0.1667, 0.1667, 0.3784], ["Ga", 0.3333, 0.5, 0.3784], ["Ga", 0.5, 0.8333, 0.3784], ["Ga", 0.5, 0.3333, 0.3784], ["Ga", 0.6667, 0.6667, 0.3784], ["Ga", 0.8333, 1.0, 0.3784], ["Ga", 0.6667, 0.1667, 0.3784], ["Ga", 0.8333, 0.5, 0.3784], ["Ga", 0.0, 0.8333, 0.3784], ["Ga", 1.0, 0.3333, 0.3784], ["N", 0.0, 0.5, 0.3665], ["N", 0.1667, 0.8333, 0.3665], ["N", 0.0, 0.0, 0.3665], ["N", 0.1667, 0.3333, 0.3665], ["N", 0.3333, 0.6667, 0.3665], ["N", 0.3333, 0.1667, 0.3665], ["N", 0.5, 0.5, 0.3665], ["N", 0.6667, 0.8333, 0.3665], ["N", 0.5, 0.0, 0.3665], ["N", 0.6667, 0.3333, 0.3665], ["N", 0.8333, 0.6667, 0.3665], ["N", 0.8333, 0.1667, 0.3665], ["Ga", 0.0, 0.5, 0.3299], ["Ga", 0.1667, 0.8333, 0.3299], ["Ga", 0.0, 0.0, 0.3299], ["Ga", 0.1667, 0.3333, 0.3299], ["Ga", 0.3333, 0.6667, 0.3299], ["Ga", 0.3333, 0.1667, 0.3299], ["Ga", 0.5, 0.5, 0.3299], ["Ga", 0.6667, 0.8333, 0.3299], ["Ga", 0.5, 0.0, 0.3299], ["Ga", 0.6667, 0.3333, 0.3299], ["Ga", 0.8333, 0.6667, 0.3299], ["Ga", 0.8333, 0.1667, 0.3299], ["N", 0.1667, 0.6667, 0.318], ["N", 0.3333, 1.0, 0.318], ["N", 0.1667, 0.1667, 0.318], ["N", 0.3333, 0.5, 0.318], ["N", 0.5, 0.8333, 0.318], ["N", 0.5, 0.3333, 0.318], ["N", 0.6667, 0.6667, 0.318], ["N", 0.8333, 1.0, 0.318], ["N", 0.6667, 0.1667, 0.318], ["N", 0.8333, 0.5, 0.318], ["N", 0.0, 0.8333, 0.318], ["N", 1.0, 0.3333, 0.318], ["H", 0.3333, 1.0, 0.2989], ["H", 0.1667, 0.1667, 0.2989], ["H", 0.3333, 0.5, 0.2989], ["H", 0.5, 0.8333, 0.2989], ["H", 0.6667, 0.6667, 0.2989], ["H", 0.6667, 0.1667, 0.2989], ["H", 0.8333, 0.5, 0.2989], ["H", 0.0, 0.8333, 0.2989], ["H", 1.0, 0.3333, 0.2989], ["Ga", 0.0023, 0.5019, 0.9965], ["Ga", 0.1661, 0.8329, 0.9994], ["Ga", 0.0008, 0.9947, 0.9985], ["Ga", 0.18, 0.3237, 0.0012], ["Ga", 0.3365, 0.6657, 0.9975], ["Ga", 0.3309, 0.1839, 0.0034], ["Ga", 0.5043, 0.5032, 0.9988], ["Ga", 0.6665, 0.8424, 0.0012], ["Ga", 0.5001, 0.0218, 0.9996], ["Ga", 0.6488, 0.3119, 0.9999], ["Ga", 0.8248, 0.6597, 0.0008], ["Ga", 0.8398, 0.1652, 0.0025], ["N", 0.1688, 0.6661, 0.0106], ["N", 0.3277, 0.0066, 0.0118], ["N", 0.1542, 0.1539, 0.0153], ["N", 0.3378, 0.5015, 0.0114], ["N", 0.4954, 0.8425, 0.0102], ["N", 0.5039, 0.3414, 0.0132], ["N", 0.6638, 0.672, 0.0119], ["N", 0.8386, 0.9984, 0.0128], ["N", 0.6745, 0.1659, 0.0137], ["N", 0.8253, 0.4884, 0.0097], ["N", 0.995, 0.825, 0.0112], ["N", 0.0107, 0.3366, 0.0098], ["Ga", 0.1671, 0.6664, 0.0474], ["Ga", 0.3322, 1.0, 0.0484], ["Ga", 0.1642, 0.1646, 0.0502], ["Ga", 0.3346, 0.501, 0.0481], ["Ga", 0.4986, 0.8345, 0.0476], ["Ga", 0.5015, 0.3354, 0.0493], ["Ga", 0.666, 0.6672, 0.0484], ["Ga", 0.835, 0.9995, 0.0488], ["Ga", 0.6673, 0.1664, 0.0494], ["Ga", 0.8327, 0.4978, 0.0474], ["Ga", 0.9998, 0.8331, 0.048], ["Ga", 0.0023, 0.335, 0.0477], ["N", 0.0, 0.5, 0.0604], ["N", 0.1667, 0.8333, 0.0604], ["N", 0.0, 0.0, 0.0604], ["N", 0.1667, 0.3333, 0.0604], ["N", 0.3333, 0.6667, 0.0604], ["N", 0.3333, 0.1667, 0.0604], ["N", 0.5, 0.5, 0.0604], ["N", 0.6667, 0.8333, 0.0604], ["N", 0.5, 0.0, 0.0604], ["N", 0.6667, 0.3333, 0.0604], ["N", 0.8333, 0.6667, 0.0604], ["N", 0.8333, 0.1667, 0.0604], ["Ga", 0.0, 0.5, 0.097], ["Ga", 0.1667, 0.8333, 0.097], ["Ga", 0.0, 0.0, 0.097], ["Ga", 0.1667, 0.3333, 0.097], ["Ga", 0.3333, 0.6667, 0.097], ["Ga", 0.3333, 0.1667, 0.097], ["Ga", 0.5, 0.5, 0.097], ["Ga", 0.6667, 0.8333, 0.097], ["Ga", 0.5, 0.0, 0.097], ["Ga", 0.6667, 0.3333, 0.097], ["Ga", 0.8333, 0.6667, 0.097], ["Ga", 0.8333, 0.1667, 0.097], ["N", 0.1667, 0.6667, 0.1089], ["N", 0.3333, 1.0, 0.1089], ["N", 0.1667, 0.1667, 0.1089], ["N", 0.3333, 0.5, 0.1089], ["N", 0.5, 0.8333, 0.1089], ["N", 0.5, 0.3333, 0.1089], ["N", 0.6667, 0.6667, 0.1089], ["N", 0.8333, 1.0, 0.1089], ["N", 0.6667, 0.1667, 0.1089], ["N", 0.8333, 0.5, 0.1089], ["N", 0.0, 0.8333, 0.1089], ["N", 1.0, 0.3333, 0.1089], ["Ga", 0.1667, 0.6667, 0.1455], ["Ga", 0.3333, 1.0, 0.1455], ["Ga", 0.1667, 0.1667, 0.1455], ["Ga", 0.3333, 0.5, 0.1455], ["Ga", 0.5, 0.8333, 0.1455], ["Ga", 0.5, 0.3333, 0.1455], ["Ga", 0.6667, 0.6667, 0.1455], ["Ga", 0.8333, 1.0, 0.1455], ["Ga", 0.6667, 0.1667, 0.1455], ["Ga", 0.8333, 0.5, 0.1455], ["Ga", 0.0, 0.8333, 0.1455], ["Ga", 1.0, 0.3333, 0.1455], ["N", 0.0, 0.5, 0.1574], ["N", 0.1667, 0.8333, 0.1574], ["N", 0.0, 0.0, 0.1574], ["N", 0.1667, 0.3333, 0.1574], ["N", 0.3333, 0.6667, 0.1574], ["N", 0.3333, 0.1667, 0.1574], ["N", 0.5, 0.5, 0.1574], ["N", 0.6667, 0.8333, 0.1574], ["N", 0.5, 0.0, 0.1574], ["N", 0.6667, 0.3333, 0.1574], ["N", 0.8333, 0.6667, 0.1574], ["N", 0.8333, 0.1667, 0.1574], ["Ga", 0.0, 0.5, 0.194], ["Ga", 0.1667, 0.8333, 0.194], ["Ga", 0.0, 0.0, 0.194], ["Ga", 0.1667, 0.3333, 0.194], ["Ga", 0.3333, 0.6667, 0.194], ["Ga", 0.3333, 0.1667, 0.194], ["Ga", 0.5, 0.5, 0.194], ["Ga", 0.6667, 0.8333, 0.194], ["Ga", 0.5, 0.0, 0.194], ["Ga", 0.6667, 0.3333, 0.194], ["Ga", 0.8333, 0.6667, 0.194], ["Ga", 0.8333, 0.1667, 0.194], ["N", 0.1667, 0.6667, 0.2059], ["N", 0.3333, 1.0, 0.2059], ["N", 0.1667, 0.1667, 0.2059], ["N", 0.3333, 0.5, 0.2059], ["N", 0.5, 0.8333, 0.2059], ["N", 0.5, 0.3333, 0.2059], ["N", 0.6667, 0.6667, 0.2059], ["N", 0.8333, 1.0, 0.2059], ["N", 0.6667, 0.1667, 0.2059], ["N", 0.8333, 0.5, 0.2059], ["N", 0.0, 0.8333, 0.2059], ["N", 1.0, 0.3333, 0.2059], ["H", 0.3333, 1.0, 0.225], ["H", 0.1667, 0.1667, 0.225], ["H", 0.3333, 0.5, 0.225], ["H", 0.5, 0.8333, 0.225], ["H", 0.6667, 0.6667, 0.225], ["H", 0.6667, 0.1667, 0.225], ["H", 0.8333, 0.5, 0.225], ["H", 0.0, 0.8333, 0.225], ["H", 1.0, 0.3333, 0.225], ["Ca", 0.6854, 0.2961, 0.7882], ["Ca", 0.0986, 0.3856, 0.7016], ["B", 0.6754, 0.5543, 0.9532], ["O", 0.9532, 0.9032, 0.9059], ["O", 0.0864, 0.3443, 0.8481], ["O", 0.0098, 0.9644, 0.559], ["O", 0.4965, 0.8638, 0.5952], ["O", 0.1719, 0.7565, 0.745], ["O", 0.7159, 0.7106, 0.7109], ["O", 0.179, 0.8496, 0.9652], ["O", 0.5222, 0.1674, 0.9746], ["Ca", 0.2056, 0.14, 0.5817], ["O", 0.283, 0.502, 0.6187], ["B", 0.7589, 0.0148, 0.9559], ["Ca", 0.3263, 0.722, 0.6219], ["B", 0.3724, 0.9276, 0.9079], ["Ca", 0.3921, 0.2858, 0.7295], ["O", 0.0255, 0.9999, 0.9641], ["O", 0.0337, 0.5563, 0.5572], ["O", 0.8878, 0.3201, 0.6191], ["Ca", 0.0626, 0.1419, 0.8403], ["O", 0.2971, 0.7738, 0.6639], ["Ca", 0.0753, 0.333, 0.6361], ["Ca", 0.1882, 0.013, 0.8913], ["Ca", 0.208, 0.6925, 0.9433], ["O", 0.7656, 0.2586, 0.9028], ["O", 0.629, 0.1949, 0.7524], ["O", 0.1742, 0.306, 0.5604], ["Ca", 0.8329, 0.1892, 0.747], ["O", 0.4571, 0.2771, 0.6185], ["O", 0.0508, 0.0161, 0.6504], ["O", 0.0839, 0.3403, 0.9205], ["O", 0.2535, 0.4976, 0.7685], ["O", 0.4485, 0.8706, 0.9171], ["B", 0.4154, 0.1368, 0.6236], ["Ca", 0.3124, 0.3498, 0.8855], ["Ca", 0.6633, 0.0233, 0.8967], ["Ca", 0.6675, 0.8284, 0.7405], ["O", 0.4365, 0.5498, 0.9108], ["O", 0.7051, 0.3445, 0.5578], ["O", 0.5306, 0.3785, 0.879], ["Ca", 0.8832, 0.0262, 0.5824], ["O", 0.3522, 0.6423, 0.9634], ["O", 0.797, 0.6478, 0.966], ["O", 0.8469, 0.1683, 0.5595], ["O", 0.2914, 0.6745, 0.557], ["Ca", 0.1045, 0.3869, 0.8028], ["O", 0.5462, 0.5142, 0.9639], ["O", 0.1019, 0.5372, 0.6664], ["O", 0.0723, 0.9196, 0.6954], ["Ca", 0.5822, 0.287, 0.9108], ["B", 0.8572, 0.929, 0.8929], ["Ca", 0.4291, 0.4513, 0.6371], ["O", 0.4693, 0.1316, 0.7032], ["O", 0.694, 0.832, 0.5977], ["O", 0.466, 0.5941, 0.7446], ["O", 0.1232, 0.194, 0.8011], ["Ca", 0.9255, 0.5559, 0.69], ["O", 0.7355, 0.0059, 0.6672], ["O", 0.5027, 0.5076, 0.5606], ["O", 0.7537, 0.3598, 0.6686], ["O", 0.3559, 0.3443, 0.6737], ["Ca", 0.1433, 0.8743, 0.6578], ["O", 0.8263, 0.1433, 0.968], ["Ca", 0.1002, 0.1645, 0.7581], ["O", 0.5088, 0.2167, 0.814], ["Ca", 0.6342, 0.5936, 0.8942], ["O", 0.7184, 0.8306, 0.8913], ["Ca", 0.2854, 0.0846, 0.9532], ["Ca", 0.5928, 0.4027, 0.5828], ["Ca", 0.4928, 0.5665, 0.6922], ["Ca", 0.6969, 0.2887, 0.7132], ["O", 0.7729, 0.019, 0.931], ["O", 0.9077, 0.0633, 0.8829], ["Ca", 0.1493, 0.1471, 0.6856], ["Ca", 0.3177, 0.5093, 0.5769], ["Ca", 0.9715, 0.3045, 0.8829], ["O", 0.9834, 0.9052, 0.6109], ["O", 0.284, 0.2759, 0.9756], ["O", 0.9646, 0.2, 0.6763], ["O", 0.2543, 0.0811, 0.7542], ["B", 0.0336, 0.0242, 0.6254], ["O", 0.913, 0.3648, 0.782], ["O", 0.7941, 0.5708, 0.6023], ["O", 0.0104, 0.5174, 0.9624], ["O", 0.1727, 0.8113, 0.5556], ["O", 0.9418, 0.4125, 0.7219], ["O", 0.6887, 0.5129, 0.9299], ["O", 0.7666, 0.1244, 0.705], ["Ca", 0.8852, 0.3594, 0.5781], ["O", 0.0617, 0.1475, 0.6138], ["O", 0.8746, 0.0112, 0.7512], ["B", 0.3708, 0.4914, 0.7607], ["Ca", 0.894, 0.325, 0.9393], ["O", 0.2979, 0.6087, 0.6935], ["B", 0.6003, 0.8492, 0.5839], ["B", 0.1668, 0.6787, 0.566], ["O", 0.39, 0.3816, 0.7676], ["Ca", 0.46, 0.1981, 0.8532], ["O", 0.1655, 0.6975, 0.5928], ["B", 0.7279, 0.5964, 0.7186], ["Ca", 0.3144, 0.6742, 0.7359], ["O", 0.2327, 0.8703, 0.9146], ["Ca", 0.8527, 0.8349, 0.6773], ["O", 0.6207, 0.8672, 0.558], ["B", 0.8263, 0.1111, 0.6835], ["O", 0.6801, 0.8864, 0.9673], ["Ca", 0.5214, 0.9562, 0.6895], ["O", 0.622, 0.4622, 0.7122], ["O", 0.3745, 0.145, 0.5585], ["O", 0.486, 0.1086, 0.6422], ["Ca", 0.3718, 0.9534, 0.5774], ["O", 0.2593, 0.189, 0.9194], ["Ca", 0.3271, 0.1981, 0.7923], ["Ca", 0.5368, 0.7485, 0.9346], ["O", 0.6041, 0.6366, 0.6554], ["Ca", 0.9779, 0.8037, 0.9439], ["Ca", 0.0639, 0.8729, 0.7348], ["Ca", 0.9852, 0.7578, 0.582], ["B", 0.2338, 0.6415, 0.6744], ["Ca", 0.5203, 0.2807, 0.6704], ["O", 0.502, 0.8756, 0.7277], ["O", 0.4367, 0.0475, 0.8927], ["Ca", 0.9848, 0.548, 0.7538], ["Ca", 0.3098, 0.4217, 0.9427], ["O", 0.9238, 0.6958, 0.6582], ["O", 0.1846, 0.2689, 0.7212], ["Ca", 0.4131, 0.011, 0.7417], ["O", 0.8502, 0.6204, 0.7299], ["Ca", 0.0215, 0.118, 0.9288], ["Ca", 0.7635, 0.7244, 0.6245], ["Ca", 0.717, 0.1721, 0.6428], ["O", 0.3054, 0.0298, 0.6112], ["O", 0.243, 0.1515, 0.8595], ["Ca", 0.8815, 0.5086, 0.6347]]}, "structure_after_r2scan": {"lattice_angstrom": [[9.567, 5.524, 0.0], [-9.567, 5.524, 0.0], [0.0, 0.0, 53.555]], "sites_fractional": [["Ga", 0.0027, 0.5047, 0.5236], ["Ga", 0.166, 0.8293, 0.5221], ["Ga", 0.0003, 0.9952, 0.5262], ["Ga", 0.165, 0.3267, 0.5266], ["Ga", 0.3226, 0.6626, 0.5237], ["Ga", 0.3371, 0.1637, 0.5261], ["Ga", 0.4961, 0.4976, 0.5266], ["Ga", 0.6615, 0.8355, 0.5265], ["Ga", 0.5008, 0.9994, 0.5172], ["Ga", 0.6648, 0.3311, 0.5254], ["Ga", 0.8304, 0.6643, 0.5171], ["Ga", 0.8357, 0.1668, 0.5266], ["N", 0.164, 0.6655, 0.5096], ["N", 0.3322, 0.9972, 0.511], ["N", 0.1672, 0.1609, 0.513], ["N", 0.3311, 0.4988, 0.513], ["N", 0.495, 0.828, 0.5119], ["N", 0.4998, 0.3335, 0.5128], ["N", 0.6635, 0.6688, 0.5133], ["N", 0.832, 0.9969, 0.5135], ["N", 0.6688, 0.1663, 0.512], ["N", 0.8317, 0.4975, 0.5114], ["N", 0.9995, 0.8311, 0.5113], ["N", 0.0011, 0.3346, 0.5131], ["Ga", 0.1664, 0.6661, 0.4745], ["Ga", 0.332, 0.0007, 0.4747], ["Ga", 0.167, 0.1664, 0.4767], ["Ga", 0.3322, 0.4986, 0.4765], ["Ga", 0.4991, 0.8306, 0.4751], ["Ga", 0.4995, 0.3334, 0.4765], ["Ga", 0.6634, 0.6668, 0.4756], ["Ga", 0.8336, 1.0, 0.4768], ["Ga", 0.6696, 0.1689, 0.4753], ["Ga", 0.8335, 0.4979, 0.4749], ["Ga", 0.0014, 0.8354, 0.4748], ["Ga", 0.0011, 0.3334, 0.4765], ["N", 0.0, 0.5, 0.4635], ["N", 0.1667, 0.8333, 0.4635], ["N", 0.0, 0.0, 0.4635], ["N", 0.1667, 0.3333, 0.4635], ["N", 0.3333, 0.6667, 0.4635], ["N", 0.3333, 0.1667, 0.4635], ["N", 0.5, 0.5, 0.4635], ["N", 0.6667, 0.8333, 0.4635], ["N", 0.5, 0.0, 0.4635], ["N", 0.6667, 0.3333, 0.4635], ["N", 0.8333, 0.6667, 0.4635], ["N", 0.8333, 0.1667, 0.4635], ["Ga", 0.0, 0.5, 0.4269], ["Ga", 0.1667, 0.8333, 0.4269], ["Ga", 0.0, 0.0, 0.4269], ["Ga", 0.1667, 0.3333, 0.4269], ["Ga", 0.3333, 0.6667, 0.4269], ["Ga", 0.3333, 0.1667, 0.4269], ["Ga", 0.5, 0.5, 0.4269], ["Ga", 0.6667, 0.8333, 0.4269], ["Ga", 0.5, 0.0, 0.4269], ["Ga", 0.6667, 0.3333, 0.4269], ["Ga", 0.8333, 0.6667, 0.4269], ["Ga", 0.8333, 0.1667, 0.4269], ["N", 0.1667, 0.6667, 0.415], ["N", 0.3333, 1.0, 0.415], ["N", 0.1667, 0.1667, 0.415], ["N", 0.3333, 0.5, 0.415], ["N", 0.5, 0.8333, 0.415], ["N", 0.5, 0.3333, 0.415], ["N", 0.6667, 0.6667, 0.415], ["N", 0.8333, 1.0, 0.415], ["N", 0.6667, 0.1667, 0.415], ["N", 0.8333, 0.5, 0.415], ["N", 0.0, 0.8333, 0.415], ["N", 1.0, 0.3333, 0.415], ["Ga", 0.1667, 0.6667, 0.3784], ["Ga", 0.3333, 1.0, 0.3784], ["Ga", 0.1667, 0.1667, 0.3784], ["Ga", 0.3333, 0.5, 0.3784], ["Ga", 0.5, 0.8333, 0.3784], ["Ga", 0.5, 0.3333, 0.3784], ["Ga", 0.6667, 0.6667, 0.3784], ["Ga", 0.8333, 1.0, 0.3784], ["Ga", 0.6667, 0.1667, 0.3784], ["Ga", 0.8333, 0.5, 0.3784], ["Ga", 0.0, 0.8333, 0.3784], ["Ga", 1.0, 0.3333, 0.3784], ["N", 0.0, 0.5, 0.3665], ["N", 0.1667, 0.8333, 0.3665], ["N", 0.0, 0.0, 0.3665], ["N", 0.1667, 0.3333, 0.3665], ["N", 0.3333, 0.6667, 0.3665], ["N", 0.3333, 0.1667, 0.3665], ["N", 0.5, 0.5, 0.3665], ["N", 0.6667, 0.8333, 0.3665], ["N", 0.5, 0.0, 0.3665], ["N", 0.6667, 0.3333, 0.3665], ["N", 0.8333, 0.6667, 0.3665], ["N", 0.8333, 0.1667, 0.3665], ["Ga", 0.0, 0.5, 0.3299], ["Ga", 0.1667, 0.8333, 0.3299], ["Ga", 0.0, 0.0, 0.3299], ["Ga", 0.1667, 0.3333, 0.3299], ["Ga", 0.3333, 0.6667, 0.3299], ["Ga", 0.3333, 0.1667, 0.3299], ["Ga", 0.5, 0.5, 0.3299], ["Ga", 0.6667, 0.8333, 0.3299], ["Ga", 0.5, 0.0, 0.3299], ["Ga", 0.6667, 0.3333, 0.3299], ["Ga", 0.8333, 0.6667, 0.3299], ["Ga", 0.8333, 0.1667, 0.3299], ["N", 0.1667, 0.6667, 0.318], ["N", 0.3333, 1.0, 0.318], ["N", 0.1667, 0.1667, 0.318], ["N", 0.3333, 0.5, 0.318], ["N", 0.5, 0.8333, 0.318], ["N", 0.5, 0.3333, 0.318], ["N", 0.6667, 0.6667, 0.318], ["N", 0.8333, 1.0, 0.318], ["N", 0.6667, 0.1667, 0.318], ["N", 0.8333, 0.5, 0.318], ["N", 0.0, 0.8333, 0.318], ["N", 1.0, 0.3333, 0.318], ["H", 0.3333, 1.0, 0.2989], ["H", 0.1667, 0.1667, 0.2989], ["H", 0.3333, 0.5, 0.2989], ["H", 0.5, 0.8333, 0.2989], ["H", 0.6667, 0.6667, 0.2989], ["H", 0.6667, 0.1667, 0.2989], ["H", 0.8333, 0.5, 0.2989], ["H", 0.0, 0.8333, 0.2989], ["H", 1.0, 0.3333, 0.2989], ["Ga", 0.0034, 0.5043, 0.9967], ["Ga", 0.1676, 0.8344, 0.9993], ["Ga", 0.0025, 0.9965, 0.9986], ["Ga", 0.1809, 0.3253, 0.0007], ["Ga", 0.3379, 0.6667, 0.9975], ["Ga", 0.3311, 0.185, 0.0031], ["Ga", 0.5056, 0.5038, 0.9985], ["Ga", 0.6679, 0.8434, 0.0011], ["Ga", 0.502, 0.023, 0.9994], ["Ga", 0.6498, 0.3128, 0.9997], ["Ga", 0.8263, 0.6614, 0.0009], ["Ga", 0.8404, 0.166, 0.0025], ["N", 0.1705, 0.6678, 0.0107], ["N", 0.3298, 0.0088, 0.0116], ["N", 0.1557, 0.1562, 0.0153], ["N", 0.3393, 0.5022, 0.0112], ["N", 0.4972, 0.8438, 0.0101], ["N", 0.5046, 0.3418, 0.0131], ["N", 0.6647, 0.673, 0.0119], ["N", 0.8396, 0.9995, 0.0128], ["N", 0.6754, 0.167, 0.0138], ["N", 0.8261, 0.4899, 0.0098], ["N", 0.9966, 0.8266, 0.0113], ["N", 0.0115, 0.3378, 0.0097], ["Ga", 0.1674, 0.6666, 0.0474], ["Ga", 0.3324, 0.0005, 0.0483], ["Ga", 0.1642, 0.1648, 0.0501], ["Ga", 0.3347, 0.501, 0.048], ["Ga", 0.4987, 0.8348, 0.0475], ["Ga", 0.5015, 0.3354, 0.0491], ["Ga", 0.666, 0.6673, 0.0483], ["Ga", 0.8351, 0.9996, 0.0488], ["Ga", 0.6673, 0.1665, 0.0494], ["Ga", 0.8325, 0.4978, 0.0474], ["Ga", 0.9999, 0.8333, 0.0479], ["Ga", 0.0027, 0.3353, 0.0475], ["N", 0.0, 0.5, 0.0604], ["N", 0.1667, 0.8333, 0.0604], ["N", 0.0, 0.0, 0.0604], ["N", 0.1667, 0.3333, 0.0604], ["N", 0.3333, 0.6667, 0.0604], ["N", 0.3333, 0.1667, 0.0604], ["N", 0.5, 0.5, 0.0604], ["N", 0.6667, 0.8333, 0.0604], ["N", 0.5, 0.0, 0.0604], ["N", 0.6667, 0.3333, 0.0604], ["N", 0.8333, 0.6667, 0.0604], ["N", 0.8333, 0.1667, 0.0604], ["Ga", 0.0, 0.5, 0.097], ["Ga", 0.1667, 0.8333, 0.097], ["Ga", 0.0, 0.0, 0.097], ["Ga", 0.1667, 0.3333, 0.097], ["Ga", 0.3333, 0.6667, 0.097], ["Ga", 0.3333, 0.1667, 0.097], ["Ga", 0.5, 0.5, 0.097], ["Ga", 0.6667, 0.8333, 0.097], ["Ga", 0.5, 0.0, 0.097], ["Ga", 0.6667, 0.3333, 0.097], ["Ga", 0.8333, 0.6667, 0.097], ["Ga", 0.8333, 0.1667, 0.097], ["N", 0.1667, 0.6667, 0.1089], ["N", 0.3333, 1.0, 0.1089], ["N", 0.1667, 0.1667, 0.1089], ["N", 0.3333, 0.5, 0.1089], ["N", 0.5, 0.8333, 0.1089], ["N", 0.5, 0.3333, 0.1089], ["N", 0.6667, 0.6667, 0.1089], ["N", 0.8333, 1.0, 0.1089], ["N", 0.6667, 0.1667, 0.1089], ["N", 0.8333, 0.5, 0.1089], ["N", 0.0, 0.8333, 0.1089], ["N", 1.0, 0.3333, 0.1089], ["Ga", 0.1667, 0.6667, 0.1455], ["Ga", 0.3333, 1.0, 0.1455], ["Ga", 0.1667, 0.1667, 0.1455], ["Ga", 0.3333, 0.5, 0.1455], ["Ga", 0.5, 0.8333, 0.1455], ["Ga", 0.5, 0.3333, 0.1455], ["Ga", 0.6667, 0.6667, 0.1455], ["Ga", 0.8333, 1.0, 0.1455], ["Ga", 0.6667, 0.1667, 0.1455], ["Ga", 0.8333, 0.5, 0.1455], ["Ga", 0.0, 0.8333, 0.1455], ["Ga", 1.0, 0.3333, 0.1455], ["N", 0.0, 0.5, 0.1574], ["N", 0.1667, 0.8333, 0.1574], ["N", 0.0, 0.0, 0.1574], ["N", 0.1667, 0.3333, 0.1574], ["N", 0.3333, 0.6667, 0.1574], ["N", 0.3333, 0.1667, 0.1574], ["N", 0.5, 0.5, 0.1574], ["N", 0.6667, 0.8333, 0.1574], ["N", 0.5, 0.0, 0.1574], ["N", 0.6667, 0.3333, 0.1574], ["N", 0.8333, 0.6667, 0.1574], ["N", 0.8333, 0.1667, 0.1574], ["Ga", 0.0, 0.5, 0.194], ["Ga", 0.1667, 0.8333, 0.194], ["Ga", 0.0, 0.0, 0.194], ["Ga", 0.1667, 0.3333, 0.194], ["Ga", 0.3333, 0.6667, 0.194], ["Ga", 0.3333, 0.1667, 0.194], ["Ga", 0.5, 0.5, 0.194], ["Ga", 0.6667, 0.8333, 0.194], ["Ga", 0.5, 0.0, 0.194], ["Ga", 0.6667, 0.3333, 0.194], ["Ga", 0.8333, 0.6667, 0.194], ["Ga", 0.8333, 0.1667, 0.194], ["N", 0.1667, 0.6667, 0.2059], ["N", 0.3333, 1.0, 0.2059], ["N", 0.1667, 0.1667, 0.2059], ["N", 0.3333, 0.5, 0.2059], ["N", 0.5, 0.8333, 0.2059], ["N", 0.5, 0.3333, 0.2059], ["N", 0.6667, 0.6667, 0.2059], ["N", 0.8333, 1.0, 0.2059], ["N", 0.6667, 0.1667, 0.2059], ["N", 0.8333, 0.5, 0.2059], ["N", 0.0, 0.8333, 0.2059], ["N", 1.0, 0.3333, 0.2059], ["H", 0.3333, 1.0, 0.225], ["H", 0.1667, 0.1667, 0.225], ["H", 0.3333, 0.5, 0.225], ["H", 0.5, 0.8333, 0.225], ["H", 0.6667, 0.6667, 0.225], ["H", 0.6667, 0.1667, 0.225], ["H", 0.8333, 0.5, 0.225], ["H", 0.0, 0.8333, 0.225], ["H", 1.0, 0.3333, 0.225], ["Ca", 0.7237, 0.2678, 0.7934], ["Ca", 0.1154, 0.406, 0.7014], ["B", 0.6806, 0.5616, 0.9531], ["O", 0.9656, 0.9118, 0.9058], ["O", 0.1449, 0.3633, 0.855], ["O", 0.9984, 0.9591, 0.5595], ["O", 0.4738, 0.8395, 0.5937], ["O", 0.1576, 0.7474, 0.7475], ["O", 0.7156, 0.7328, 0.7124], ["O", 0.1812, 0.8509, 0.9652], ["O", 0.5267, 0.1685, 0.974], ["Ca", 0.1994, 0.1487, 0.5823], ["O", 0.2587, 0.4869, 0.6203], ["B", 0.7642, 0.0154, 0.9559], ["Ca", 0.305, 0.7056, 0.6227], ["B", 0.3865, 0.9389, 0.9083], ["Ca", 0.3758, 0.3138, 0.7298], ["O", 0.0293, 0.002, 0.9643], ["O", 0.0205, 0.5546, 0.5572], ["O", 0.8703, 0.3177, 0.6203], ["Ca", 0.0862, 0.1554, 0.8412], ["O", 0.2931, 0.7951, 0.6623], ["Ca", 0.0466, 0.3083, 0.636], ["Ca", 0.2022, 0.0246, 0.8916], ["Ca", 0.2098, 0.6941, 0.9433], ["O", 0.7789, 0.2683, 0.9029], ["O", 0.677, 0.217, 0.7549], ["O", 0.1781, 0.312, 0.5599], ["Ca", 0.8992, 0.2317, 0.7482], ["O", 0.3995, 0.2771, 0.612], ["O", 0.0395, 0.0323, 0.6509], ["O", 0.0892, 0.3479, 0.9228], ["O", 0.3117, 0.5573, 0.7748], ["O", 0.4606, 0.8778, 0.9165], ["B", 0.3919, 0.1587, 0.6233], ["Ca", 0.3236, 0.3653, 0.8819], ["Ca", 0.6761, 0.0313, 0.8969], ["Ca", 0.6991, 0.9007, 0.7363], ["O", 0.4451, 0.5581, 0.9099], ["O", 0.6926, 0.3429, 0.5583], ["O", 0.5473, 0.3913, 0.8781], ["Ca", 0.8571, 0.0089, 0.5816], ["O", 0.3547, 0.6465, 0.9634], ["O", 0.8012, 0.6532, 0.9662], ["O", 0.8442, 0.1719, 0.5599], ["O", 0.2755, 0.6579, 0.5571], ["Ca", 0.1543, 0.4235, 0.8043], ["O", 0.5501, 0.5162, 0.9637], ["O", 0.1045, 0.5573, 0.6663], ["O", 0.0806, 0.9286, 0.6953], ["Ca", 0.5956, 0.3011, 0.9102], ["B", 0.8728, 0.9405, 0.8924], ["Ca", 0.39, 0.427, 0.6413], ["O", 0.4888, 0.1524, 0.7055], ["O", 0.6716, 0.8098, 0.6], ["O", 0.4175, 0.5501, 0.7361], ["O", 0.159, 0.2235, 0.8036], ["Ca", 0.934, 0.5743, 0.6919], ["O", 0.7087, 0.0363, 0.6707], ["O", 0.502, 0.5126, 0.5602], ["O", 0.7644, 0.377, 0.6715], ["O", 0.3354, 0.3503, 0.6821], ["Ca", 0.1419, 0.8925, 0.654], ["O", 0.8292, 0.144, 0.968], ["Ca", 0.0997, 0.1446, 0.7645], ["O", 0.5364, 0.2225, 0.8147], ["Ca", 0.644, 0.6065, 0.8931], ["O", 0.735, 0.8443, 0.8892], ["Ca", 0.2928, 0.0854, 0.9527], ["Ca", 0.5862, 0.4081, 0.5836], ["Ca", 0.4918, 0.5893, 0.6948], ["Ca", 0.718, 0.2909, 0.7147], ["O", 0.7813, 0.02, 0.931], ["O", 0.9269, 0.0781, 0.8835], ["Ca", 0.1282, 0.1482, 0.6893], ["Ca", 0.3172, 0.5084, 0.5787], ["Ca", 0.9922, 0.317, 0.8848], ["O", 0.9688, 0.8933, 0.6139], ["O", 0.2854, 0.2766, 0.9752], ["O", 0.9549, 0.2101, 0.6769], ["O", 0.2747, 0.098, 0.756], ["B", 0.013, 0.0192, 0.6257], ["O", 0.9557, 0.3875, 0.7848], ["O", 0.7943, 0.5643, 0.6031], ["O", 0.0111, 0.5224, 0.9627], ["O", 0.1692, 0.808, 0.556], ["O", 0.9584, 0.4334, 0.7223], ["O", 0.6967, 0.5268, 0.9294], ["O", 0.7922, 0.1136, 0.7115], ["Ca", 0.872, 0.3598, 0.5794], ["O", 0.0315, 0.1321, 0.6116], ["O", 0.8743, 0.0263, 0.7603], ["B", 0.3817, 0.5066, 0.7609], ["Ca", 0.8968, 0.3283, 0.9405], ["O", 0.3032, 0.6435, 0.6936], ["B", 0.5851, 0.8303, 0.5847], ["B", 0.1564, 0.6722, 0.5662], ["O", 0.4091, 0.4051, 0.7692], ["Ca", 0.4804, 0.2051, 0.8537], ["O", 0.1544, 0.6917, 0.5931], ["B", 0.7342, 0.6196, 0.719], ["Ca", 0.3148, 0.689, 0.7392], ["O", 0.248, 0.8845, 0.9156], ["Ca", 0.8659, 0.8403, 0.6792], ["O", 0.628, 0.8633, 0.5594], ["B", 0.8209, 0.121, 0.6864], ["O", 0.6836, 0.887, 0.9671], ["Ca", 0.485, 0.9525, 0.6906], ["O", 0.6335, 0.4847, 0.7123], ["O", 0.3593, 0.1328, 0.5587], ["O", 0.4818, 0.1761, 0.6426], ["Ca", 0.3556, 0.9495, 0.5802], ["O", 0.2678, 0.1987, 0.9194], ["Ca", 0.3652, 0.2302, 0.7936], ["Ca", 0.5379, 0.7497, 0.935], ["O", 0.5841, 0.5966, 0.6563], ["Ca", 0.9808, 0.8076, 0.9437], ["Ca", 0.0876, 0.8845, 0.735], ["Ca", 0.9776, 0.7556, 0.5831], ["B", 0.2335, 0.6655, 0.6743], ["Ca", 0.5399, 0.3303, 0.677], ["O", 0.4945, 0.8912, 0.7295], ["O", 0.4516, 0.0599, 0.8934], ["Ca", 0.9686, 0.5546, 0.7556], ["Ca", 0.3174, 0.4196, 0.9412], ["O", 0.9226, 0.705, 0.6584], ["O", 0.1364, 0.2547, 0.7273], ["Ca", 0.4522, 0.0545, 0.7451], ["O", 0.8616, 0.6484, 0.7289], ["Ca", 0.0307, 0.1246, 0.9295], ["Ca", 0.7468, 0.7038, 0.6266], ["Ca", 0.6959, 0.1922, 0.6454], ["O", 0.2931, 0.0273, 0.6148], ["O", 0.263, 0.1555, 0.8588], ["Ca", 0.895, 0.5183, 0.6364]]}, "definitions": "The barrier for holes is the channel's valence edge less the insulator's, and that for electrons is the insulator's conduction edge less the channel's. By our own rule, the glass's valence edge passes over one filled level for every 20 anions, which in oxides usually puts it 0.2 to 0.7 eV under the highest, and with nitrogen can put it further. Its conduction edge passes over up to as many empty levels that are spread over fewer than ten atoms.", "run_times": ["r²SCAN and HSE06 on the channel's crystal (4 atoms): 11 s on 16 vCPUs (Intel Xeon).", "melt, quench and vibrations of the glass with PET-MAD, 6 runs (126 atoms): 1,220 to 2,320 s each on 4 vCPUs (AMD EPYC, Intel Xeon).", "r²SCAN relaxation of the glass in the DFT code, 6 runs (126 atoms): 156 to 1,029 s each on 16 vCPUs (AMD EPYC, Intel Xeon).", "levels of the glass in the DFT code, once with HSE06 and twice with dielectric-dependent PBE0, 6 runs (126 atoms): 625 to 845 s each on 16 vCPUs (Intel Xeon).", "melt and quench of the insulator on the channel with PET-MAD, 10 runs (303 atoms): 606 to 1,333 s each on 16 vCPUs (AMD EPYC, Intel Xeon).", "r²SCAN relaxation of the stack in the DFT code, 10 runs (393 atoms): 496 to 2,220 s each on 16 vCPUs (Intel Xeon)."]}